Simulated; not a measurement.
{"formula": "Y6Ir2Ge", "space_group": "Immm", "property": "electric field gradients and quadrupole couplings", "method": {"name": "r²SCAN", "program": "dft", "known_error": "These runs use's own PAW data, which differ from the ground state's."}, "notes": ["The gradients are for atoms at rest. Vzz is the tensor's principal value of largest size. A coupling is the size of eQVzz/h, for the isotope's tabulated quadrupole moment Q (Stone, IAEA, INDC(NDS)-0833, 2021). A site's number counts its element's sites in the structure's order.", "Spin–orbit coupling is left out, which can move the gradients at and beside Ir. In our tests it moved some heavy elements' by next to nothing, and Bi's in Bi₂Se₃ by over half."], "structure": {"cell": {"a": 9.424, "b": 9.605, "c": 10.165}, "sites": [["Y", "8l", 0, 0.3017, 0.2391], ["Y", "8m", 0.1894, 0, 0.1686], ["Y", "8n", 0.2769, 0.3226, 0], ["Ir", "4g", 0, 0.1661, 0], ["Ir", "4i", 0, 0, 0.3725], ["Ge", "2b", 0, 0.5, 0.5], ["Ge", "2d", 0.5, 0, 0.5]], "relaxed_in": "r²SCAN", "starting_structure": "a guess, made by putting other elements into a known structure and scaling its cell"}, "values": {"sites": {"Y1": {"Vzz_1e21_V_per_m2": 4.93, "asymmetry": 0.5}, "Y2": {"Vzz_1e21_V_per_m2": 0.41, "asymmetry": 0.75}, "Y3": {"Vzz_1e21_V_per_m2": -12.3, "asymmetry": 0.25}, "Ir1": {"Vzz_1e21_V_per_m2": 41.3, "asymmetry": 0.56, "Vzz_axis": "along c", "isotope": "191Ir", "quadrupole_coupling_size_MHz": 816, "highest_NQR_line_MHz": 428}, "Ir2": {"Vzz_1e21_V_per_m2": -20.5, "asymmetry": 0.69, "Vzz_axis": "along b", "isotope": "191Ir", "quadrupole_coupling_size_MHz": 404, "highest_NQR_line_MHz": 217}, "Ge1": {"Vzz_1e21_V_per_m2": -2.99, "asymmetry": 0.74, "isotope": "73Ge", "quadrupole_coupling_size_MHz": 14.2, "highest_NQR_line_MHz": 2.25}, "Ge2": {"Vzz_1e21_V_per_m2": 7.41, "asymmetry": 0.43, "isotope": "73Ge", "quadrupole_coupling_size_MHz": 35.1, "highest_NQR_line_MHz": 5.76}}}, "ground_state": {"method": "r²SCAN", "program": "dft", "energy_above_hull_meV_per_atom": 95, "magnetic_order": "none"}, "notes_on_the_results": {"notes": ["By Löwdin's projections in the DFT code, Ir1's d orbitals hold 8.11 electrons, and dxy + dx²−y² − (dxz + dyz)/2 − dz² is −0.05, with z along the axis of Vzz; Ir2's d orbitals hold 8.16 electrons, and dxy + dx²−y² − (dxz + dyz)/2 − dz² is 0.00, with z along the axis of Vzz. These counts move charge from anions to cations, so they compare only between sites with like neighbours, and to about 0.03 electron. A positive imbalance makes Vzz more positive, but uneven p orbitals, which aren't counted, often outweigh it.", "The gradient at Ir1 and Ir2 is less sure than the known error says.", "At Y1, Y2, Y3, Ge1 and Ge2, a coarser mesh of k-points may change the gradient by up to a quarter, or by 0.04 × 10²¹ V/m² where it is small."]}, "run_times": {"this_property": ["r²SCAN single point with electric field gradients (18 atoms, 500 k-points): 4.1 min on 4 vCPUs (Intel Xeon).", "r²SCAN single point with electric field gradients on a coarser k-mesh as a check (18 atoms, 192 k-points): 1.7 min on 4 vCPUs (Intel Xeon).", "r²SCAN single point (18 atoms, 192 k-points): 30 s on 16 vCPUs (Intel Xeon).", "Together these used 31 vCPU-minutes."]}}